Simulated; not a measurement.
{"formula": "BiSnF7", "space_group": "P2_1/c", "property": "relaxed structure and formation energy", "method": {"name": "r²SCAN", "program": "dft", "known_error": "On oxides and halides in our tests, it missed measured formation enthalpies by 0.07 eV per atom and volumes by 1% on average. Its competing phases and elements may have used any of our builds. Put on one zero, their energies agreed within 0.13 meV per atom in nine of ten, but about one magnetic run in fifty ended in another state."}, "notes": ["A learned potential took the relaxation's first steps, and DFT finished it. No distortion of lower symmetry was looked for, except any that an order of spins or orbitals brings, so the crystal may be unstable against one.", "The values with spin–orbit coupling rest on a further run, with no atom moved. All the others leave it out. In our tests on four compounds of Pb, formation energies lay 0.12 eV per atom below measured enthalpies on average without the coupling, and 0.03 below with it.", "The hull is built from a list of measured and predicted phases of these elements, in the same method. Most of those were relaxed by a learned potential and then loosely by DFT, which in a few left the potential's cell as it was.", "Without spin–orbit coupling, which lowers free atoms of Tl, Pb, Bi and Po, the cohesive energy is too high.", "A label such as F1 counts that element's sites, in the structure's order.", "The formation energy is relative to rhombohedral Bi, grey Sn and F₂ molecules.", "Our list of phases has no other structure of this formula, so none was compared.", "Without spin–orbit coupling, the gap in r²SCAN of a compound of Pb, Bi or Po can be far wider than the real one, as it is in PbTe and Bi₂Te₃.", "With spin–orbit coupling a gap in r²SCAN is usually too narrow, so it needn't be nearer the real one than the gap without."], "caution": "Some of these results are doubtful; see the notes after them.", "values": {"formation_energy_eV_per_atom": -2.68, "energy_above_hull_meV_per_atom": 0, "cohesive_energy_eV_per_atom": 3.98, "band_gap_eV": 4.63, "gap_is_direct": true, "least_direct_gap_eV": 4.63, "density_g_per_cm3": 5.48, "volume_Å3_per_atom": 15.5, "magnetic_order": "none", "formation_energy_with_spin_orbit_eV_per_atom": -2.605, "band_gap_with_spin_orbit_eV": 4.2, "least_direct_gap_with_spin_orbit_eV": 4.2, "dimensions_of_bonding": 3, "is_polar": false, "nearest_neighbours_Å": {"Sn–F": 1.96, "Bi–F": 2.23}, "neighbours": {"Bi": "8 F at 2.23 to 2.45 Å", "Sn": "6 F (1 at 1.96, 2 at 1.97 and 3 at 1.98 Å) [SnF₆ octahedron]", "F1, F3, F4, F5, F6 and F7": "1 Sn at 1.96 to 1.98 Å and 1 Bi at 2.34 to 2.45 Å (Sn–F–Bi 140 to 172°)", "F2": "2 Bi at 2.23 and 2.28 Å (145° apart)"}, "lowest_mixture_of_other_formulas": [{"formula": "SnF4", "space_group": "I4/mmm", "share_of_atoms": 0.556, "formation_energy_eV_per_atom": -2.623, "structure_is_from": "the Materials Project"}, {"formula": "BiF3", "space_group": "Pnma", "share_of_atoms": 0.444, "formation_energy_eV_per_atom": -2.612, "structure_is_from": "the Materials Project"}], "energy_above_that_mixture_meV_per_atom": -62}, "structure": {"cell": {"a": 9.154, "b": 5.619, "c": 12.293, "beta": 118.03}, "sites": [["Bi", "4e", 0.1849, 0.24, 0.2628], ["Sn", "4e", 0.2719, 0.7429, 0.0413], ["F", "4e", 0.0273, 0.7424, 0.9449], ["F", "4e", 0.0329, 0.5982, 0.7303], ["F", "4e", 0.2517, 0.5571, 0.1703], ["F", "4e", 0.2696, 0.0305, 0.1321], ["F", "4e", 0.2725, 0.0578, 0.457], ["F", "4e", 0.2887, 0.5628, 0.4143], ["F", "4e", 0.4867, 0.2222, 0.3636]], "relaxed_in": "r²SCAN", "before_relaxation": {"source": "a guess, made by putting other elements into another crystal's structure, and relaxing or resizing it with learned potentials", "space_group": "P2_1/c", "cell": {"a": 9.171, "b": 5.663, "c": 12.307, "beta": 118.01}, "sites": [["Bi", "4e", 0.1834, 0.2395, 0.2621], ["Sn", "4e", 0.2739, 0.7436, 0.0418], ["F", "4e", 0.0293, 0.7414, 0.9449], ["F", "4e", 0.0337, 0.5972, 0.7301], ["F", "4e", 0.2531, 0.5511, 0.1684], ["F", "4e", 0.2682, 0.0252, 0.1346], ["F", "4e", 0.2798, 0.0507, 0.4564], ["F", "4e", 0.2894, 0.5567, 0.4166], ["F", "4e", 0.4851, 0.2292, 0.3601]]}}, "notes_on_the_results": {"notes": ["Through its 8 F, Bi shares corners with 2 Bi and 6 Sn. Through its 6 F, Sn shares corners with 6 Bi.", "The relaxed crystal is itself among the listed phases, one built by analogy with a form of SmSnF₇.", "No moments survive from a start with parallel spins.", "The band gap is direct, at Γ.", "Its band edges weren't searched for again with spin–orbit coupling, so its gap with that may be too wide."]}, "run_times": {"relaxation_and_ground_state": ["The learned potential PET-MAD, first guess at the structure, which DFT may not use (36 atoms): 14 s on 4 vCPUs (AMD EPYC).", "r²SCAN single point, 2 runs (36 atoms): 14 s (72 k-points) and 15 s (24 k-points, spin-polarised) on 16 vCPUs (AMD EPYC).", "r²SCAN single point (36 atoms, 12 k-points): 14 s on 4 vCPUs (AMD EPYC).", "r²SCAN relaxation (36 atoms, 24 k-points, 5 steps): 16 s on 16 vCPUs (AMD EPYC).", "r²SCAN single point with band energies, 3 runs (36 atoms, 24 k-points): from 10 s (bands at 8 k-points) to 21 s (bands at 55 k-points) on 16 vCPUs (AMD EPYC), summing to 43 s.", "r²SCAN+SOC single point with band energies (36 atoms, 12 k-points, bands at 15 k-points): 31 s on 16 vCPUs (AMD EPYC).", "Together these used 34 vCPU-minutes."]}}